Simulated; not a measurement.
{"film": "organosilicate glass (SiCOH) with two methyl groups to three Si", "guest": "Ag", "charge": "0", "method": "Plane-wave PAW DFT in our DFT code, at Γ, in fixed periodic cells with one added atom of the guest. Many starts were proposed by a learned potential, and r²SCAN found every structure here, with a cutoff of 330 eV, coarse grids and a held total spin. Energies are single points at those structures, with a free spin and the program's search for lower electronic states, in r²SCAN, r²SCAN+rVV10 and PBEsol at 570 eV, and in HSE06 and DD-PBE0 at 510 eV. (The cutoffs are smooth, and the program's warnings quote their upper ends, 10% higher.) Another method may prefer another site, spin or path than r²SCAN's. DD-PBE0 is PBE0 with 1/ε∞ of exact exchange, here 0.48. A full shell with a wide gap was tested for a magnetic state only in r²SCAN. There is no spin–orbit coupling, and no thermal or zero-point term. A cell's highest filled and lowest empty Kohn–Sham levels are given where they lie at the guest, shifted for its images, which can put them outside the gap.", "cells": "The film is modelled by 5 periodic cells, with no surface, which were chosen from 12 for a low energy and a wide gap. Each was built from chosen groups, with no dangling bond, by Wooten, Winer and Weaire's bond switching on our own rough springs, at a chosen 1.45 g/cm³, so its chemistry is assumed, and a deposited film has more defects. The learned potential PET-MAD-S 1.6 then relaxed each, with or without a brief anneal, and kept whichever of 50 or more local disturbances lowered it, and r²SCAN+rVV10 relaxed it to zero stress. This record uses 4 of them.", "check_against_measurements": "This film and charge haven't been checked. In the method's main check, which it missed, singly charged ions' barriers in SiO₂ and As₂Se₃ were about a quarter too low. Six looser comparisons were from 56% too low to 31% too high, and four disputed or doubtful measurements were missed by factors of 2 to 9.", "known_errors": "Cells' barriers scatter by a median 21% of their mean. A missed chain leaves a barrier too high, and a missed site too low. Searched twice as hard from another seed, 11 barriers under 2.8 eV moved by a mean of 7% (37% at worst). Higher ones are usually too high: 11 moved by a mean of 12% (39% at worst), mostly downwards. The RPA, at r²SCAN's structures, differed from 113 full shells' barriers by a mean of 4%, and VASP's r²SCAN from 14 barriers by 1%. In cells four times as large, 9 barriers at charge +1 moved by a mean of 1.4%, and 3 other saddles weren't found again. Real films have rarer and deeper traps, and other defects, than a few small cells do.", "film_alone": {"atoms_in_a_cell": {"Si": 27, "C": 18, "O": 45, "H": 54}, "density_g_per_cm3": 1.6, "r²SCAN_permittivity_at_Γ_as_a_median_of_three_cells": {"static": 3.08, "optical": 2.09}, "gap_at_Γ_eV": {"r²SCAN": 6.3, "r²SCAN+rVV10": 6.16, "PBEsol": 5.66, "HSE06": 7.13, "DD-PBE0": 9.95}}, "definitions": "A cell's barrier is the highest top on the lowest chain of hops found that takes the guest from its lowest site to a site at least 10 Å away, and counts from the lowest site. The search, in r²SCAN, pulled the guest from the low sites in many directions, ran elastic bands between some of them, converged the saddles that mattered, and relaxed to both sides of each. The other methods were run only at the first site and r²SCAN's one or two highest tops, so they can miss their own highest. It's that atom's own barrier, with no field and no other defect. The charge is the whole cell's, and the barrier has no correction for its images. The film's strain energy is that of its atoms as they stand, with the guest taken away, over the untouched film. Its lasting change compares the last site with the first, each emptied and relaxed. Two of the film's atoms count as bonded up to 0.33 Å over their covalent radii's sum, unless both are Si, Ge, B or P and they share two or more N, O or C neighbours. A bond is listed as broken or made only if their distance also changes by over 0.5 Å, and a metal's contacts with metals, Si or Ge aren't listed.", "this_charge's_mean_energy_over_the_stablest_at_mid-gap_eV": {"r²SCAN": 0.6, "HSE06": 0.73}, "mean_barrier_eV": {"r²SCAN": 0.3, "r²SCAN+rVV10": 0.3, "PBEsol": 0.21, "HSE06": 0.35, "DD-PBE0": 0.36}, "methods_spread_percent_of_r²SCAN's": 50, "methods_agree_on_the_cells'_order": true, "rates": {"about": "log₁₀ of the rate a second of such a move, from each method's mean barrier, with an assumed prefactor of 10¹³ a second, no field, and the film and the charge unchanged. An error of 0.2 eV is 1.5 powers of ten at 400 °C.", "100 °C": {"r²SCAN": 8.9, "r²SCAN+rVV10": 8.9, "PBEsol": 10.2, "HSE06": 8.3, "DD-PBE0": 8.1, "r²SCAN's_slowest_and_fastest_cells": [5.0, 11.5]}, "400 °C": {"r²SCAN": 10.8, "r²SCAN+rVV10": 10.8, "PBEsol": 11.4, "HSE06": 10.4, "DD-PBE0": 10.3, "r²SCAN's_slowest_and_fastest_cells": [8.6, 12.2]}}, "by_cell": {"cell 1": {"search": "109 pulls and 1 bands met 37 sites and 10 converged saddles, in 4,148 force calls, of which the last 3,719 gained little or nothing.", "barrier_eV": {"r²SCAN": 0.59, "r²SCAN+rVV10": 0.6, "PBEsol": 0.4, "HSE06": 0.62, "DD-PBE0": 0.66}, "r²SCAN": {"lowest_site": {"film's_bonds_changed": "none", "neighbours_Å": "none (the nearest is O at 2.83)", "guest's_Bader_charge_e": 0.08, "cell's_moment_μB": 1.0, "guest's_Hirshfeld_moment_μB": 0.66, "highest_filled_level": {"over_the_film's_valence_edge_eV": 3.48, "share_on_the_guest": 0.57}, "lowest_empty_level": {"over_the_film's_valence_edge_eV": 4.56, "share_on_the_guest": 0.54}, "film's_strain_energy_eV": 0.02, "atoms_within_3.6_Å_of_the_guest_xyz": "O 0.34 2.76 0.51; H 1.21 -1.97 -1.64; H 0.71 0.60 2.79; H 1.52 -2.26 1.12; H -2.59 -1.02 -1.03; H -0.75 2.25 -1.95; O 3.08 0.08 -0.17; H -2.46 -0.10 2.05; O 2.16 0.83 -2.54; Si 3.02 -0.30 -1.75; H -2.44 2.09 -1.48; Si 1.38 2.74 1.76; C -1.60 2.78 -1.51; Si -1.14 3.36 0.18; C 2.26 -1.96 -1.93"}, "highest_top": {"distance_from_the_lowest_site_Å": 5.2, "film's_bonds_changed_since_then": "none", "neighbours_Å": "H 2.17, H 2.24", "guest's_Bader_charge_e": 0.08, "cell's_moment_μB": 1.0, "guest's_Hirshfeld_moment_μB": 0.57, "highest_filled_level": {"over_the_film's_valence_edge_eV": 3.86, "share_on_the_guest": 0.43}, "lowest_empty_level": {"over_the_film's_valence_edge_eV": 4.76, "share_on_the_guest": 0.41}, "film's_strain_energy_eV": 0.23, "atoms_within_3.6_Å_of_the_guest_xyz": "H -2.11 -0.32 0.43; H 1.90 -1.08 -0.50; H -0.85 1.90 -1.23; H -0.96 2.29 0.51; H 1.34 -2.03 0.90; H 2.13 1.50 0.01; H -1.03 -2.28 -1.07; C 2.22 -1.73 0.33; C -0.86 2.71 -0.49; C -3.13 0.07 0.45; H 2.88 -1.15 0.97; H 0.10 3.24 -0.55; H -3.20 0.91 -0.23; C 3.14 1.65 -0.40"}, "hops": [{"top_eV": 0.59, "neighbours_at_the_top_Å": "H 2.17, H 2.24", "next_site_eV": 0.07, "neighbours_there_Å": "none (the nearest is O at 2.77)", "guest_moves_Å": 8.3, "film's_largest_move_Å": 0.3, "lesser_sites_passed": 1}, {"top_eV": 0.15, "neighbours_at_the_top_Å": "none (the nearest is H at 2.42)", "next_site_eV": 0.0, "neighbours_there_Å": "none (the nearest is O at 2.83)", "guest_moves_Å": 4.3, "film's_largest_move_Å": 0.3}], "film's_bonds_changed_at_the_end": "none", "lasting_change_in_the_film_eV": 0.0}}, "cell 2": {"search": "37 pulls and 3 bands met 19 sites and 5 converged saddles, in 1,252 force calls, until nothing was left to try.", "barrier_eV": {"r²SCAN": 0.17, "r²SCAN+rVV10": 0.16, "PBEsol": 0.13, "HSE06": 0.21, "DD-PBE0": 0.19}, "r²SCAN": {"lowest_site": {"film's_bonds_changed": "none", "neighbours_Å": "none (the nearest is H at 2.72)", "guest's_Bader_charge_e": 0.08, "cell's_moment_μB": 1.0, "guest's_Hirshfeld_moment_μB": 0.67, "highest_filled_level": {"over_the_film's_valence_edge_eV": 3.46, "share_on_the_guest": 0.58}, "lowest_empty_level": {"over_the_film's_valence_edge_eV": 4.56, "share_on_the_guest": 0.55}, "film's_strain_energy_eV": 0.01, "atoms_within_3.6_Å_of_the_guest_xyz": "H 1.46 0.56 2.22; H -0.75 -2.25 -1.36; O -1.67 2.28 -0.12; H -1.93 -0.29 2.44; H 1.83 -0.46 -2.52; O 2.53 1.85 -0.70; H 1.49 -2.81 -0.87; O 0.69 3.19 0.55; Si -0.88 3.27 0.92"}, "highest_top": {"distance_from_the_lowest_site_Å": 2.3, "film's_bonds_changed_since_then": "none", "neighbours_Å": "none (the nearest is H at 2.38)", "guest's_Bader_charge_e": 0.08, "cell's_moment_μB": 1.0, "guest's_Hirshfeld_moment_μB": 0.65, "highest_filled_level": {"over_the_film's_valence_edge_eV": 3.68, "share_on_the_guest": 0.56}, "lowest_empty_level": {"over_the_film's_valence_edge_eV": 4.74, "share_on_the_guest": 0.52}, "film's_strain_energy_eV": 0.06, "atoms_within_3.6_Å_of_the_guest_xyz": "H -0.88 1.61 1.52; H 1.06 -1.30 -2.08; H -0.51 -2.10 -1.83; H -0.70 -1.44 2.45; O 2.38 0.74 -1.56; C 0.55 -2.26 -2.05; O 0.54 2.63 -1.61; C -0.51 1.90 2.51; H 0.98 -2.84 -1.23; H -0.36 1.00 3.11; O 2.17 2.07 1.54; Si 1.57 1.77 -2.53; H -0.21 0.34 -3.46; H 2.97 -1.82 0.07; H -2.32 -1.85 1.90"}, "hops": [{"top_eV": 0.17, "neighbours_at_the_top_Å": "none (the nearest is H at 2.38)", "next_site_eV": 0.08, "neighbours_there_Å": "none (the nearest is H at 2.54)", "guest_moves_Å": 4.0, "film's_largest_move_Å": 0.3}, {"top_eV": 0.12, "top_is": "a site with next to no barrier beside it", "neighbours_at_the_top_Å": "none (the nearest is H at 2.62)", "next_site_eV": 0.02, "neighbours_there_Å": "none (the nearest is H at 3.04)", "guest_moves_Å": 7.2, "film's_largest_move_Å": 0.3, "lesser_sites_passed": 4}], "film's_bonds_changed_at_the_end": "none", "lasting_change_in_the_film_eV": 0.0}}, "cell 3": {"search": "131 pulls and 4 bands met 30 sites and 10 converged saddles, in 4,231 force calls, of which the last 3,604 gained little or nothing.", "barrier_eV": {"r²SCAN": 0.34, "r²SCAN+rVV10": 0.31, "PBEsol": 0.24, "HSE06": 0.44, "DD-PBE0": 0.44}, "r²SCAN": {"lowest_site": {"film's_bonds_changed": "none", "neighbours_Å": "none (the nearest is O at 2.94)", "guest's_Bader_charge_e": 0.08, "cell's_moment_μB": 1.0, "guest's_Hirshfeld_moment_μB": 0.71, "highest_filled_level": {"over_the_film's_valence_edge_eV": 3.15, "share_on_the_guest": 0.64}, "lowest_empty_level": {"over_the_film's_valence_edge_eV": 4.28, "share_on_the_guest": 0.6}, "film's_strain_energy_eV": 0.01, "atoms_within_3.6_Å_of_the_guest_xyz": "O 0.05 2.85 -0.72; H -2.93 -0.83 0.56; O -0.96 -0.85 -2.92; H 1.84 2.12 1.57; H 1.82 -2.58 0.72; H 0.24 2.38 2.27; H 3.29 0.18 -0.30; H 0.78 -2.90 -1.45; H 1.86 -1.78 -2.27; O -0.88 1.77 -2.95"}, "highest_top": {"distance_from_the_lowest_site_Å": 10.4, "film's_bonds_changed_since_then": "none", "neighbours_Å": "H 2.31", "guest's_Bader_charge_e": 0.08, "cell's_moment_μB": 1.0, "guest's_Hirshfeld_moment_μB": 0.64, "highest_filled_level": {"over_the_film's_valence_edge_eV": 3.32, "share_on_the_guest": 0.54}, "lowest_empty_level": {"over_the_film's_valence_edge_eV": 4.33, "share_on_the_guest": 0.51}, "film's_strain_energy_eV": 0.2, "atoms_within_3.6_Å_of_the_guest_xyz": "H -1.97 1.15 -0.40; H 0.07 -2.37 -0.97; H 2.03 1.18 1.25; H -2.33 -0.98 1.38; H -0.14 -1.50 -2.50; C 0.41 -2.31 -2.01; C 2.32 0.54 2.09; O -0.39 1.18 2.93; H 2.68 -0.40 1.68; H 1.54 -2.68 0.92; H 1.47 -2.08 -2.01; H 2.96 -0.56 -1.37; C -2.66 1.64 -1.10; Si 0.94 0.31 3.29; H -2.14 1.75 -2.05"}, "hops": [{"top_eV": 0.19, "top_is": "the highest point of a pull or a band, as no saddle converged", "neighbours_at_the_top_Å": "none (the nearest is H at 2.45)", "next_site_eV": 0.08, "neighbours_there_Å": "none (the nearest is H at 2.74)", "guest_moves_Å": 3.9, "film's_largest_move_Å": 2.1}, {"top_eV": 0.34, "neighbours_at_the_top_Å": "H 2.31", "next_site_eV": 0.06, "neighbours_there_Å": "none (the nearest is O at 2.98)", "guest_moves_Å": 10.0, "film's_largest_move_Å": 0.2, "lesser_sites_passed": 2}], "film's_bonds_changed_at_the_end": "none", "lasting_change_in_the_film_eV": 0.06}}, "cell 4": {"search": "273 pulls and 6 bands met 37 sites and 10 converged saddles, in 7,430 force calls, of which the last 3,573 gained little or nothing.", "barrier_eV": {"r²SCAN": 0.11, "r²SCAN+rVV10": 0.11, "PBEsol": 0.07, "HSE06": 0.13, "DD-PBE0": 0.12}, "r²SCAN": {"lowest_site": {"film's_bonds_changed": "none", "neighbours_Å": "none (the nearest is H at 2.71)", "guest's_Bader_charge_e": 0.08, "cell's_moment_μB": 1.0, "guest's_Hirshfeld_moment_μB": 0.69, "highest_filled_level": {"over_the_film's_valence_edge_eV": 3.23, "share_on_the_guest": 0.59}, "lowest_empty_level": {"over_the_film's_valence_edge_eV": 4.34, "share_on_the_guest": 0.55}, "film's_strain_energy_eV": 0.01, "atoms_within_3.6_Å_of_the_guest_xyz": "H 2.56 -0.64 -0.64; H -2.71 0.45 -0.26; H 0.26 2.44 -1.49; H 0.96 -0.21 2.81; H 0.03 -2.84 1.00; O 0.65 -2.25 -1.93; H -2.81 -1.31 -0.14; H 1.99 2.11 -1.63; O 0.65 -0.05 -3.33; C -3.36 -0.41 -0.43; C 1.12 2.50 -2.16"}, "highest_top": {"distance_from_the_lowest_site_Å": 7.6, "film's_bonds_changed_since_then": "none", "neighbours_Å": "none (the nearest is H at 2.40)", "guest's_Bader_charge_e": 0.08, "cell's_moment_μB": 1.0, "guest's_Hirshfeld_moment_μB": 0.67, "highest_filled_level": {"over_the_film's_valence_edge_eV": 3.23, "share_on_the_guest": 0.58}, "lowest_empty_level": {"over_the_film's_valence_edge_eV": 4.3, "share_on_the_guest": 0.55}, "film's_strain_energy_eV": 0.07, "atoms_within_3.6_Å_of_the_guest_xyz": "H 1.18 1.02 -1.83; H -0.43 -1.43 2.28; H 1.46 0.03 2.36; O -2.46 -1.56 -0.13; H -0.26 -1.88 -2.35; O -2.77 0.36 1.62; Si -2.72 -1.25 1.44; C 1.51 1.90 -2.39; C -1.37 -1.96 2.48; O -0.98 1.90 2.77; H 1.25 2.78 -1.80; C 1.66 0.86 3.05"}, "hops": [{"top_eV": 0.06, "neighbours_at_the_top_Å": "none (the nearest is H at 2.57)", "next_site_eV": 0.01, "neighbours_there_Å": "none (the nearest is O at 2.87)", "guest_moves_Å": 4.0, "film's_largest_move_Å": 0.1}, {"top_eV": 0.04, "top_is": "a site with next to no barrier beside it", "neighbours_at_the_top_Å": "none (the nearest is H at 2.82)", "next_site_eV": 0.0, "neighbours_there_Å": "none (the nearest is H at 2.74)", "guest_moves_Å": 3.5, "film's_largest_move_Å": 1.6, "lesser_sites_passed": 2}, {"top_eV": 0.11, "neighbours_at_the_top_Å": "none (the nearest is H at 2.40)", "next_site_eV": 0.04, "neighbours_there_Å": "none (the nearest is H at 2.60)", "guest_moves_Å": 5.4, "film's_largest_move_Å": 0.4, "lesser_sites_passed": 1}], "film's_bonds_changed_at_the_end": "none", "lasting_change_in_the_film_eV": 0.0}}}, "run_times": ["further relaxations at one charge, in r²SCAN at the searches' cutoff, in our DFT code, 4 runs (145 atoms): 75 to 93 s each on one H100.", "a stretch of the search for hops, in r²SCAN at the searches' cutoff, in our DFT code, 4 runs (145 atoms): 263 to 1,445 s each on one H100.", "single points in r²SCAN, with the search for lower states, in our DFT code, 9 runs (144 to 145 atoms): 84 to 638 s each on 8 vCPUs (AMD EPYC 9755, Intel Xeon 6975P-C).", "single points in r²SCAN, then r²SCAN+rVV10, then PBEsol, with the search for lower states, in our DFT code, 11 runs (145 atoms): 167 to 292 s each on 8 vCPUs (AMD EPYC 9755).", "single points in HSE06, then DD-PBE0, with the search for lower states, in our DFT code, 11 runs (145 atoms): 25 to 39 s each on one H100.", "relaxations of the film with the guest taken out, in r²SCAN at the searches' cutoff, in our DFT code, 4 runs (144 atoms): 77 to 92 s each on 4 vCPUs (AMD EPYC 9755)."]}